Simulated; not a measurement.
{"formula": "Ba2MgPt4Sb3", "space_group": "P-4m2", "property": "Bader charges", "method": {"name": "r²SCAN, with Bader's analysis of the density", "program": "our DFT code", "known_error": "In our tests on over 100 crystals, our DFT code's and VASP's mean charges of an element differed by 0.01 e in the median, and by about 0.3 e at most, in perchlorates, where our DFT code's match a calculation with all the electrons."}, "notes": ["Sites are numbered by element in the order of the structure's list, and are given only where an element's atoms differ by 0.05 e or more.", "A Bader charge is not an oxidation state: in a salt it's usually smaller, and in an alloy it also counts how the atoms share the space.", "Our own script averages the atoms' charges, and gives any maximum of the density on a bond between two like atoms of a non-metal or metalloid to those atoms.", "Electrons between the atoms, as in an electride, count as an atom's unless the density has a maximum there.", "The values leave out spin–orbit coupling."], "structure": {"cell": {"a": 4.71, "c": 10.722}, "sites": [["Ba", "2g", 0, 0.5, 0.2547], ["Mg", "1a", 0, 0, 0], ["Pt", "1c", 0.5, 0.5, 0.5], ["Pt", "1d", 0, 0, 0.5], ["Pt", "2g", 0, 0.5, 0.877], ["Sb", "1b", 0.5, 0.5, 0], ["Sb", "2g", 0, 0.5, 0.6244]], "relaxed_in": "r²SCAN", "starting_structure": "a calculated one from the Alexandria database"}, "values": {"mean_charges_e": {"Ba": 1.29, "Mg": 1.53, "Pt": -1.22, "Sb": 0.25}, "charges_of_unlike_sites_e": {"Pt1": -0.85, "Pt2": -0.86, "Pt3": -1.58, "Sb1": 0.1, "Sb2": 0.32}, "mean_basin_volumes_Å3": {"Ba": 25.3, "Mg": 6.9, "Pt": 27.7, "Sb": 23.2}}, "ground_state": {"method": "r²SCAN", "program": "our DFT code", "energy_above_hull_meV_per_atom": 37, "magnetic_order": "none"}, "run_times": {"this_property": ["Our DFT code, r²SCAN single point with Bader charges (10 atoms, 384 k-points): 42 s on 4 vCPUs (AMD EPYC)."]}}